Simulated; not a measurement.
{"conductor": "W (bcc)", "boundary": "Σ3 (77-2)/(1 1 10)[1-10] asymmetric tilt boundary", "disorientation_deg": 60.0, "series": ["The resistance of grain boundaries in W (bcc): the misorientation of the (111) twin, on other planes through [1-10]", "The resistance of the Σ3 (77-2)/(1 1 10)[1-10] asymmetric tilt boundary in cubic conductors"], "method": "Landauer transmission at zero bias between two semi-infinite perfect crystals, from plane-wave PAW DFT in our DFT code, in r²SCAN, PBEsol, LAK (the meta-GGA of Lebeda, Aschebrock and Kümmel) and PBEsol+SOC (with spin–orbit coupling), all on one structure. The junction's potential comes from a slab of 158 atoms, with about 15 Å or more of each crystal, k-points that span 38 Å or more, a Gaussian smearing of 0.1 eV and no search for lower electronic states. Each crystal's potential comes from a bulk run of its own. The plane waves fade out smoothly around 330 eV in r²SCAN, 330 eV in PBEsol, 570 eV in LAK and 330 eV in PBEsol+SOC. The conductance per area, G, is averaged over the electrons' energies at 300 K, with the atoms at rest, and is summed over 491 inequivalent k-points in r²SCAN, which the program refined. With G₁ and G₂ the perfect crystals' ballistic conductances, the specific resistance is 1/G − (1/G₁ + 1/G₂)/2, a formula that takes the arriving electrons' directions to be randomised. 1 fΩ m² is 10⁻¹⁵ Ω m². In r²SCAN, PBEsol, LAK and PBEsol+SOC we left out the program's second self-consistent run, at 300 K and on refined k-points.", "structure_found_by": "The clean boundary is flat, ordered and at 0 K. 1,313 trials on interatomic potentials, ranked by the learned potential PET-MAD, proposed its forms. r²SCAN relaxed the best in a periodic bicrystal, whose boundaries are about 13 Å apart, and this is the lowest that ended soundly, or the simplest that ties with it. It was then set between two perfect crystals at r²SCAN's lattice, which were held at the offset of that bicrystal's grains, and r²SCAN relaxed the 20 Å between them again, in a slab with about 7 Å or more of each.", "tests": "On 15 ordered grain boundaries in 11 conductors, 25 Å of each crystal in the slab changed the resistance by at most 0.5%. Relaxing a region about 10 Å thicker around each of those boundaries changed its resistance by at most 2%. As a second code, SIESTA with TBtrans repeated 200 of our smaller ordered boundaries in PBEsol, on the same structures and by the same formula. Of those, 95 had a guest, and 183 were drawn at random. It gave no result on 2 more. Our DFT code's whole resistance differed from SIESTA's by a median 1.3%, and by at most 20%.", "lab_check": "This method missed its lab check. As a share of what measured polycrystals show for each boundary crossed, which is itself uncertain by up to twofold, the median resistance of clean coincidence boundaries was about 90% in Al, 20% in Cu and 20% in Ni. Against less certain measurements it was about 50% in Au and 80% in Mo. Aluminium's coherent twin resisted 9 times as much as in its one measurement, in each of two programs. Earlier studies by this method missed too, as real boundaries in bulk metals resisted more than the calculated ones.", "doubts": ["Some of these results are doubtful; see the notes after them."], "results": {"r²SCAN": {"specific_resistance_fOhm_m2": 1.63, "conductance_per_fOhm_m2": 0.3561, "perfect_crystal's_ballistic_conductance_per_fOhm_m2": {"lower grain": 0.817, "upper grain": 0.882}, "percent_of_channels_reflected": {"lower grain": 56.4, "upper grain": 59.6}, "percent_that_must_reflect_for_want_of_a_channel_at_the_same_wavevector_of_this_cell": {"lower grain": 9.0, "upper grain": 16.0}, "program's_estimate_of_the_k_sum's_error_in_the_conductance_percent": 0.7}, "PBEsol": {"specific_resistance_fOhm_m2": 1.48, "conductance_per_fOhm_m2": 0.3914, "perfect_crystal's_ballistic_conductance_per_fOhm_m2": {"lower grain": 0.898, "upper grain": 0.966}, "percent_of_channels_reflected": {"lower grain": 56.4, "upper grain": 59.5}, "percent_that_must_reflect_for_want_of_a_channel_at_the_same_wavevector_of_this_cell": {"lower grain": 9.0, "upper grain": 16.0}, "program's_estimate_of_the_k_sum's_error_in_the_conductance_percent": 0.7}, "LAK": {"specific_resistance_fOhm_m2": 2.01, "conductance_per_fOhm_m2": 0.2978, "perfect_crystal's_ballistic_conductance_per_fOhm_m2": {"lower grain": 0.711, "upper grain": 0.779}, "percent_of_channels_reflected": {"lower grain": 58.1, "upper grain": 61.8}, "percent_that_must_reflect_for_want_of_a_channel_at_the_same_wavevector_of_this_cell": {"lower grain": 9.0, "upper grain": 17.0}, "program's_estimate_of_the_k_sum's_error_in_the_conductance_percent": 0.8}, "PBEsol+SOC": {"specific_resistance_fOhm_m2": 1.76, "conductance_per_fOhm_m2": 0.3303, "perfect_crystal's_ballistic_conductance_per_fOhm_m2": {"lower grain": 0.765, "upper grain": 0.816}, "percent_of_channels_reflected": {"lower grain": 56.8, "upper grain": 59.5}, "percent_that_must_reflect_for_want_of_a_channel_at_the_same_wavevector_of_this_cell": {"lower grain": 13.0, "upper grain": 19.0}, "program's_estimate_of_the_k_sum's_error_in_the_conductance_percent": 0.8}}, "range_across_methods_as_percent_of_their_mean": 30.9, "resistivity_that_one_such_boundary_across_a_line_every_10_nm_would_add_uOhm_cm": {"r²SCAN": 16.3, "PBEsol": 14.8, "LAK": 20.1, "PBEsol+SOC": 17.6}, "copper_calculated_likewise": {"boundary": "Σ5 (210)[001] symmetric tilt boundary", "specific_resistance_fOhm_m2": {"r²SCAN": 0.142, "PBEsol": 0.14, "LAK": 0.146}, "this_boundary's_over_that": {"r²SCAN": 11, "PBEsol": 11, "LAK": 14}}, "the_boundary": {"about": "In r²SCAN, for the clean boundary in the periodic bicrystal. A bond joins atoms within 3.83 Å. An atom is disturbed if its neighbours lie, as a root mean square, over a tenth of the shortest bond from their places in either grain.", "lattice_constants_A": [3.169, 3.169, 3.169], "energy_J_m2": 1.971, "excess_volume_A3_per_A2": 0.22, "repeat's_area_A2": 50.7, "the_boundary's_plane_is": "no mirror or glide plane", "disturbed_atoms_per_nm2": 31.6, "net_bonds_missing_per_nm2": 15.8, "shortest_distances_A": {"bicrystal": {"W–W": 2.51}, "bulk": {"W–W": 2.74}}}, "its_electrons": {"method": "r²SCAN", "percent_reflected_at_0.15_eV_below_the_Fermi_level_at_it_and_0.15_eV_above": [57, 58, 59], "least_and_most_Bader_charge_e": {"between_the_crystals": {"W": [-0.21, 0.13]}, "in_the_lower_crystal": {"W": 0.02}}}, "structure": {"repeat_in_the_plane_A": [[4.4816, 0.0, 0.0], [0.0, 11.3156, 0.0]], "lower_crystal": {"fills_the_heights_below_A": 3.563, "vectors_A": [[-4.4816, 0.0, 0.0], [0.0, -11.3156, 0.0], [2.2408, 1.5531, 0.3138]], "atoms_A": [["W", 4.482, 11.316, 6.857]]}, "atoms_between_A": [["W", 0.0, 7.104, 3.72], ["W", 2.241, 8.652, 4.033], ["W", 0.0, 10.203, 4.344], ["W", 2.241, 0.438, 4.659], ["W", 0.0, 1.989, 4.97], ["W", 2.241, 3.541, 5.285], ["W", 0.0, 5.094, 5.604], ["W", 2.241, 6.648, 5.919], ["W", 0.0, 8.202, 6.229], ["W", 2.241, 9.76, 6.547], ["W", 0.0, -0.002, 6.859], ["W", 2.241, 1.549, 7.174], ["W", 0.0, 3.108, 7.493], ["W", 2.241, 4.66, 7.795], ["W", 0.0, 6.21, 8.115], ["W", 2.241, 7.77, 8.43], ["W", 0.0, 9.319, 8.728], ["W", 2.241, 10.868, 9.065], ["W", 0.0, 1.112, 9.362], ["W", 2.241, 2.642, 9.682], ["W", 0.0, 4.198, 9.994], ["W", 2.241, 5.77, 10.281], ["W", 0.0, 7.295, 10.613], ["W", 2.241, 8.861, 10.974], ["W", 0.0, 10.474, 11.188], ["W", 2.241, 0.647, 11.568], ["W", 0.0, 2.175, 11.958], ["W", 2.241, 3.84, 12.089], ["W", 0.0, 5.305, 12.496], ["W", 2.241, 6.789, 12.889], ["W", 0.0, 8.636, 12.957], ["W", 2.241, 2.064, 13.862], ["W", 0.0, 0.022, 13.902], ["W", 2.241, 9.102, 14.353], ["W", 0.0, 6.82, 14.733], ["W", 2.241, 4.664, 14.853], ["W", 0.0, 2.412, 15.254], ["W", 2.241, 0.148, 15.565], ["W", 0.0, 9.306, 15.879], ["W", 2.241, 7.072, 16.182], ["W", 0.0, 4.828, 16.467], ["W", 2.241, 2.643, 16.803], ["W", 0.0, 0.425, 17.125], ["W", 2.241, 9.511, 17.458], ["W", 0.0, 7.291, 17.764], ["W", 2.241, 5.071, 18.065], ["W", 0.0, 2.861, 18.37], ["W", 2.241, 0.644, 18.682], ["W", 0.0, 9.736, 19.014], ["W", 2.241, 7.513, 19.314], ["W", 0.0, 5.294, 19.62], ["W", 2.241, 3.081, 19.942], ["W", 0.0, 0.858, 20.258], ["W", 2.241, 9.957, 20.574], ["W", 0.0, 7.739, 20.886], ["W", 2.241, 5.518, 21.2], ["W", 0.0, 3.3, 21.509], ["W", 2.241, 1.08, 21.825], ["W", 0.0, 10.18, 22.145], ["W", 2.241, 7.959, 22.455], ["W", 0.0, 5.739, 22.77], ["W", 2.241, 3.524, 23.081]], "upper_crystal": {"fills_the_heights_above_A": 23.237, "vectors_A": [[4.4816, 0.0, 0.0], [0.0, 11.3156, 0.0], [-2.2408, -2.2187, 0.3138]], "atoms_A": [["W", 2.241, 3.079, 19.943]]}}, "notes_on_the_results": {"doubts": ["In the transmission's longer slab r²SCAN leaves a force of 0.12 eV/Å on a relaxed atom."]}, "run_times": ["r²SCAN relaxation between two leads, in our DFT code (106 atoms): 271 s on 32 vCPUs (AMD EPYC 9755).", "r²SCAN transmission in our DFT code (158 atoms): 215 s on one H100.", "PBEsol transmission in our DFT code (158 atoms): 234 s on one H100.", "LAK transmission in our DFT code (158 atoms): 226 s on one H100.", "PBEsol+SOC transmission in our DFT code (158 atoms): 908 s on one H100."]}